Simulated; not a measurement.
{"formula": "AgRu(PO4)2", "space_group": "C2/m", "property": "lattice thermal conductivity", "of": {"temperature_K": 300}, "method": {"name": "the phonons' Boltzmann equation with three-phonon, four-phonon and isotope scattering but none by electrons or spins, and wave-like tunnelling between branches, on forces from r²SCAN", "program": "The DFT code, phono3py 4.13 and FourPhonon 1.3, with our own scripts for the force constants", "known_error": "In our test on six metals, against the lattice's part in published calculations that have the electrons' scattering, three came within 15% and three were about 2 to 4 times too high, and four carbides and nitrides that we checked for their high values were 4 to 9 times too high."}, "notes": ["The crystal is taken as perfectly ordered, and any mixing of its elements on one kind of site, as in a solid solution, would usually lower the conductivity, and greatly if their masses differ widely.", "The conductivity is a mean over directions, for the perfect lattice as it is at 0 K, whether or not that survives to this temperature.", "The force constants were fitted to the forces in 58 randomly displaced supercells, without the long-range forces of Born charges, which need a gap.", "In r²SCAN the crystal has no gap, or one of under 0.1 eV. Heat that electrons carry, which is most of a good metal's, is left out, and so is their scattering of phonons. In our test, InAs, InSb and black phosphorus, whose calculated gaps are under 0.1 eV, came within 13% of their measured conductivities. Cu, TiC and θ-TaN came within 15% of the lattice's part in published calculations that have that scattering, but W was 4 times as high. Al was about 2 to 3.5 times as high as published even without it. TiN, HfN, TaC and NbC, which were checked for their high values, were 4 to 9 times as high as published lattice parts.", "The strongest bonds set the cubic forces' share, which says little of a loosely held atom.", "The carriers' medians are weighted by the heat that each mode carries, and that of the free path needn't be the product of the other two. These medians follow whichever modes still carry the heat, so more scattering can raise them.", "The carriers' speed along a direction is only its part that way, and the figures that name no direction are of the mean.", "Branches are counted from the lowest at each wavevector.", "The phonons' mesh has 630 wavevectors, and a listed mode's share of the heat is that of all its equivalent wavevectors together. The modes nearest Γ also stand for the longer waves that the mesh misses, so their shares, and those of the lowest frequencies, depend on the mesh. The four-phonon rates are sampled at random, so the lifetime and share of a mode that is scattered mostly that way can be far off.", "Tunnelling between branches is in the conductivity, and is left out of the shares of the heat and of the medians.", "An element's sites are numbered in the order in which the structure lists them.", "The heat capacity and the diffusivity too are the vibrations' alone.", "The supercells' electrons are smeared by 0.2 eV, which weakens any anomaly that comes from the Fermi surface.", "Wavevectors q are in the reciprocal axes of the conventional cell.", "The remaining notes are on the crystal's structure and ground state.", "Without a U, r²SCAN can turn an insulating oxide or halide with moments into a metal.", "r²SCAN can give a metal moments that are too large, or that the real one lacks, and can choose the wrong order."], "caution": "Some of these results are doubtful; see the notes after them.", "values": {"conductivity_W_per_m_K": 3.0, "conductivity_by_axis_W_per_m_K": {"a": 2.8, "b": 4.3, "c": 1.8}, "principal_conductivities_W_per_m_K": [1.2, 3.4, 4.3], "isotopically_pure_conductivity_W_per_m_K": 3.0, "conductivity_in_100_nm_grains_W_per_m_K": 2.6, "conductivity_by_axis_within_one_100_nm_grain_W_per_m_K": {"a": 2.3, "b": 3.8, "c": 1.6}, "frequency_below_which_heat_is_carried_in_100_nm_grains_cm-1": {"50%": 109, "90%": 276}, "percent_of_heat_by_the_lowest_three_branches_in_100_nm_grains": 37, "lattice_thermal_diffusivity_mm2_per_s": 1.3, "isochoric_heat_capacity_MJ_per_m3_K": 2.22, "heat_carriers": {"median_free_path_nm": 5.8, "median_speed_km_per_s": 2.6, "median_lifetime_ps": 2.1, "percent_of_heat_capacity_that_carries_half_the_heat": 3.6}, "heat_carriers_along_the_best_direction": {"median_speed_km_per_s": 2.6, "median_lifetime_ps": 1.6, "percent_of_heat_capacity_that_carries_half_the_heat": 2.4}, "heat_carriers_along_the_worst_direction": {"median_speed_km_per_s": 1.3, "median_lifetime_ps": 3.0, "percent_of_heat_capacity_that_carries_half_the_heat": 1.6}, "frequency_below_which_heat_is_carried_cm-1": {"50%": 85, "90%": 264}, "percent_of_heat_by_frequency_cm-1": {"0 to 50": 27, "50 to 100": 27, "100 to 150": 18, "150 to 200": 10, "200 to 250": 7, "250 to 300": 5, "300 to 350": 1, "350 to 400": 2, "over 400": 4}, "percent_of_heat_by_branch": {"1": 10, "2": 19, "3": 15, "4": 11, "5": 9, "6": 7, "7 to 36": 30}, "modes_that_carry_the_most_heat": [{"branch": 3, "at": "q = (1/5, 0, 0)", "equivalent_wavevectors": 2, "frequency_cm-1": 47, "speed_km_per_s": 6.0, "lifetime_ps": 17, "percent_of_heat": 4.5}, {"branch": 2, "at": "q = (0, 1/9, 0)", "equivalent_wavevectors": 2, "frequency_cm-1": 26, "speed_km_per_s": 3.7, "lifetime_ps": 31, "percent_of_heat": 2.5}, {"branch": 2, "at": "q = (1/5, 0, 0)", "equivalent_wavevectors": 2, "frequency_cm-1": 26, "speed_km_per_s": 3.0, "lifetime_ps": 32, "percent_of_heat": 2.1}, {"branch": 2, "at": "q = (0, 1/9, 1/7)", "equivalent_wavevectors": 4, "frequency_cm-1": 30, "speed_km_per_s": 2.9, "lifetime_ps": 24, "percent_of_heat": 2.0}, {"branch": 1, "at": "q = (1/5, 0, 0)", "equivalent_wavevectors": 2, "frequency_cm-1": 24, "speed_km_per_s": 2.5, "lifetime_ps": 26, "percent_of_heat": 1.2}, {"branch": 4, "at": "q = (1/5, 1/9, 0)", "equivalent_wavevectors": 4, "frequency_cm-1": 76, "speed_km_per_s": 6.1, "lifetime_ps": 2.8, "percent_of_heat": 1.2}, {"branch": 1, "at": "q = (0, 1/9, 0)", "equivalent_wavevectors": 2, "frequency_cm-1": 14, "speed_km_per_s": 2.9, "lifetime_ps": 18, "percent_of_heat": 0.9}, {"branch": 1, "at": "q = (0, 0, 1/7)", "equivalent_wavevectors": 2, "frequency_cm-1": 15, "speed_km_per_s": 3.2, "lifetime_ps": 16, "percent_of_heat": 0.9}], "heat_capacity_weighted_anharmonic_linewidth_percent_of_frequency": 2.9, "cubic_forces_at_classical_thermal_displacements_percent_of_harmonic": 14, "four_phonon_percent_of_heat_carrying_phonons_scattering": 26, "tunnelling_percent_of_conductivity": 11}, "structure": {"cell": {"a": 8.027, "b": 5.21, "c": 7.206, "beta": 93.24}, "sites": [["Ag", "2a", 0, 0, 0], ["Ru", "2c", 0, 0, 0.5], ["P", "4i", 0.3445, 0, 0.2825], ["O", "4i", 0.2331, 0, 0.4507], ["O", "4i", 0.2575, 0, 0.0941], ["O", "8j", 0.0403, 0.2583, 0.6966]], "relaxed_in": "r²SCAN", "starting_structure": "a calculated one, made by putting other elements into a structure from the Materials Project or the Crystallography Open Database and relaxing it with the learned potential PET-OMat"}, "ground_state": {"method": "r²SCAN", "program": "dft", "energy_above_hull_meV_per_atom": 11, "magnetic_order": "antiferromagnetic"}, "notes_on_the_results": {"notes": ["The direction of the lowest principal value lies 30° from c.", "The forces are those of the antiferromagnetic state that was calculated, at 0 K. Its spins then have less symmetry than the crystal, so the fit averages the force constants over their domains, and misses the harmonic forces by 1.5%. Heat that the spins carry is left out, and so is their scattering of phonons. That scattering would lower the lattice's part, above all where the spins are disordered.", "The conductivity would be 48% higher without four-phonon scattering, and 3% lower in the relaxation-time approximation.", "Our own correction for the longest sound waves, which phono3py's mesh samples poorly, gives 9% of the conductivity.", "The grains' walls are taken to scatter every phonon. The conductivity in grains includes 0.33 W/(m K) of tunnelling, which was calculated again with the walls' scattering added to the modes' widths. The values by axis within one grain include tunnelling.", "Tunnelling isn't calculated again for the mean values without four-phonon scattering and with one isotope of each element, but is held at 0.32 W/(m K).", "By the fitted force constants, the lowest optical mode at Γ is 52 cm⁻¹, moving the atoms mostly along b, with 73% of its kinetic energy on Ag, 12% on O and 11% on Ru; and the lowest mode of the waves that double the cell, at the zone-boundary point q = (1, 0, 0), is 26 cm⁻¹, with 98% of its kinetic energy on O (70% on O3 and 21% on O2). Under 40 cm⁻¹ the fit can be off by tens of cm⁻¹, and can hide a weak instability. A mode can be low because its atoms are heavy, so these shares needn't show which atom is held most loosely.", "A separate calculation of its harmonic spectrum, by frozen waves, found no imaginary mode at its own wavevectors.", "The remaining notes are on the crystal's structure and ground state.", "The ground state leaves out spin–orbit coupling, which is strong on Ru, and can change or remove the moments, and with them the order and any gap."]}, "run_times": {"this_property": ["Drawing of randomly displaced supercells: 2 s on 4 vCPUs (AMD EPYC).", "r²SCAN single point, 62 runs (spin-polarised): from 39 s (72 atoms, 18 k-points) to 5.6 min (120 atoms, 40 k-points) on 16 vCPUs (AMD EPYC), summing to 1.9 h.", "phono3py and FourPhonon, phonon Boltzmann transport with three-phonon scattering and randomly sampled four-phonon processes, after a fit of force constants to given forces (12 atoms, 630 three-phonon q-points): 5.0 min on 16 vCPUs (AMD EPYC).", "Together these used 32 vCPU-hours."]}}